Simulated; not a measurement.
{"formula": "C12H24CdN10O10", "space_group": "P-1", "property": "band gap", "method": {"name": "HSE06, without phonons or spin–orbit coupling, but for the values that name the coupling", "program": "dft", "known_error": "In our tests on crystals of molecules or rare-gas atoms, HSE06's gap was 2 to 4.6 eV narrower than our G₀W₀'s and 3.8 narrower than one measured band gap, though 0.3 above one edge of absorption."}, "notes": ["Coordinates of k are in the reciprocal axes of the conventional cell."], "structure": {"cell": {"a": 7.64, "b": 7.522, "c": 9.725, "alpha": 77.33, "beta": 82.2, "gamma": 66.24}, "sites": [["Cd", "1a", 0, 0, 0], ["C", "2i", 0.1181, 0.5218, 0.7581], ["C", "2i", 0.2135, 0.524, 0.5084], ["C", "2i", 0.2864, 0.0026, 0.3708], ["C", "2i", 0.354, 0.4282, 0.4081], ["C", "2i", 0.416, 0.2611, 0.6906], ["C", "2i", 0.4881, 0.7416, 0.5502], ["O", "2i", 0.068, 0.6749, 0.4825], ["O", "2i", 0.0788, 0.092, 0.7652], ["O", "2i", 0.2216, 0.6896, 0.0101], ["O", "2i", 0.2316, 0.0992, 0.0465], ["O", "2i", 0.446, 0.1905, 0.8165], ["N", "2i", 0.2559, 0.4306, 0.6483], ["N", "2i", 0.3681, 0.4713, 0.2652], ["N", "2i", 0.3815, 0.7999, 0.6648], ["N", "2i", 0.4571, 0.8266, 0.4118], ["N", "2i", 0.4742, 0.6662, 0.7755], ["H", "2i", 0.006, 0.1889, 0.6874], ["H", "2i", -0.0082, 0.4867, 0.7648], ["H", "2i", 0.0764, 0.6809, 0.7302], ["H", "2i", 0.185, -0.0108, 0.7209], ["H", "2i", 0.1851, 0.4685, 0.8584], ["H", "2i", 0.1852, 0.9641, 0.3269], ["H", "2i", 0.2195, 0.0657, 0.464], ["H", "2i", 0.2719, 0.6224, 0.1041], ["H", "2i", 0.2905, 0.1466, 0.9583], ["H", "2i", 0.3302, 0.6718, 0.9396], ["H", "2i", 0.3383, 0.9941, 0.0973], ["H", "2i", 0.3262, 0.1091, 0.2922]], "relaxed_in": "r²SCAN+rVV10", "starting_structure": "a measured one from the Crystallography Open Database"}, "values": {"band_gap_eV": 4.52, "gap_type": "direct", "valence_top_at": "zone-boundary point k = (0, 0, 0.5)", "conduction_bottom_at": "zone-boundary point k = (0, 0, 0.5)", "least_direct_gap_eV": 4.52, "band_gap_with_spin_orbit_eV": 4.52}, "ground_state": {"method": "r²SCAN+rVV10", "program": "dft", "energy_above_hull_meV_per_atom": 164, "band_gap_eV": 3.66, "magnetic_order": "none"}, "notes_on_the_results": {"notes": ["The valence bands are as high at Γ, to within 0.01 eV.", "Spin–orbit coupling doesn't change the gap in r²SCAN on this structure, and so is taken not to change HSE06's.", "The remaining notes are on the crystal's structure and ground state.", "Its volume ends 5% smaller than in the measured structure from which it began. The calculation leaves out thermal and zero-point expansion."]}, "run_times": {"this_property": ["HSE06 single point with band energies (57 atoms, 12 k-points, bands at 6 k-points): 30 s on 16 vCPUs (AMD EPYC).", "r²SCAN single point, 2 runs (57 atoms): 9 s (3×3×3 k-mesh) and 28 s (80 k-points) on 16 vCPUs (AMD EPYC).", "r²SCAN single point with band energies, 2 runs (57 atoms, 3×3×3 k-mesh): 11 s (bands at 14 k-points) and 24 s (bands at 106 k-points) on 16 vCPUs (AMD EPYC).", "r²SCAN+SOC single point with band energies (57 atoms, 3×3×3 k-mesh, with a search for the band edges over many further k-points): 24 s on 16 vCPUs (AMD EPYC).", "Together these used 34 vCPU-minutes.", "Of these, the runs added for a study of the band edges with spin–orbit coupling (methods run: r²SCAN, r²SCAN+SOC) used 26 vCPU-minutes.", "A calculation may also rest on runs that weren't added for it."]}}